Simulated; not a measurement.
{"material": "A free film of α-PbO₂-type (Pbcn) GeO2 with (110) faces, 4 layers of cations thick, at its crystal's own lattice, bare", "series": ["A free film of a compound in the phase α-PbO₂-type (Pbcn) with (110) faces, 4 layers of cations thick, at its crystal's own lattice, bare. What changes is the compound.", "A free film of GeO2, about 1.5 nm thick, at its crystal's own lattice, bare. What changes is the phase and its face.", "A free film of α-PbO₂-type (Pbcn) GeO2 with (110) faces, at its crystal's own lattice, bare. What changes is the thickness.", "A free film of α-PbO₂-type (Pbcn) GeO2 with (110) faces, 4 layers of cations thick, at its crystal's own lattice, with both faces ended alike. What changes is the ending."], "method": "Plane-wave PAW DFT in VASP 6.6.1, with static nuclei and a 600 eV cutoff, on a neutral periodic film of Ge16O32 with 14 Å of vacuum and a dipole correction. It was cut from the crystal's r²SCAN+rVV10 structure (indexed on a cell of 4.305, 5.324 and 4.773 Å at 90.0°, 90.0° and 90.0°), with a face of 4.773 × 6.847 Å at 90.0°. Energies are on a 3×2 k-mesh that is shifted off Γ. Levels are on a 4×2 one with Γ, which can miss a band's edge, and so are HSE06's energies, as differences from r²SCAN+rVV10's. One-shot HSE06 is HSE06's energy and levels on r²SCAN+rVV10's orbitals, without self-consistency. There is no vibrational energy, substrate or electrode. The learned potential PET-MAD, with an electrostatic term of ours, relaxed 357 arrangements of a face on 2 cuts of the crystal, with the inside held, and then 15 whole films. With its steps, r²SCAN+rVV10 relaxed 1 structure. No larger cell was searched, and no other phase unless the film fell into it. Every atom was free, with no symmetry. The other functionals' values are single points on that structure and on its crystal's. By our own marks, a film keeps its phase if at most a twentieth of its middle layers' bonds break, as few are new, and as vectors they lie within 0.35 Å of the crystal's on average. A bond that moves by over 1.2 Å counts as broken.", "known_errors": ["r²SCAN+rVV10's bare surface energies, as means over Wulff shapes, against 17 measured on oxides, nearly all by calorimetry on powders: 28% off on average (our mark is 25%), and 7 are too large in size; the changes between them are 79% off (mark 50%), and 37 of 49 go the right way. This missed our marks. The measurements disagree too: monoclinic ZrO2 has 3.45 J/m² by its heat of solution (Radha et al., 2009), and 1.93 by that of adsorbing water (Drazin and Castro, 2015).", "r²SCAN+rVV10's shifts of the outer atoms, against 18 from diffraction on TiO2, Al2O3, MgO and ZnO: 64% off on average (our mark is 40%), and 12 are too large in size; 16 of 18 have the right sign. This missed our marks.", "The crystals' ionisation energies in HSE06, one-shot or self-consistent, against 9 from photoemission on oxides and GaN: 7% off on average (our mark is 10%), and 3 are too large in size; the changes between them are 71% off (mark 50%), and 24 of 27 go the right way. This missed our marks.", "A search with twice the effort, from another seed, found a lower form, by over 0.02 J/m², in 0 of 40 bare films that keep their phase. The largest gain was 0.00 J/m², or 0% of their mean surface energy.", "The records give the forms so found, but a film with no such start may have missed as much.", "In PBEsol, Quantum ESPRESSO's energies for each area differ from VASP's by 1.1% on average, in 82 of our bare films.", "On average over the 15 of our bare GeO2 films that had both, one-shot HSE06 differs from self-consistent HSE06 by 0.5% in the energy for each area, +0.01 eV (+0.1%) in the ionisation energy and -0.02 eV (-0.6%) in the gap."], "thickness_at_the_crystal's_density_nm": 1.34, "r²SCAN+rVV10_phase": "Of the 60 bonds that its middle has as cut, it has broken 0, and it has made 0 new. As vectors they lie 0.07 Å from the crystal's. The coordination there is 5.9. So it keeps its phase.", "energies": {"about": "The film's energy over that of its crystal, for the area of its two faces, so it's their mean.", "surface_energy_J_per_m2": {"r²SCAN+rVV10": 1.705, "r²SCAN": 1.441, "PBEsol": 1.295, "LDA": 1.534, "one-shot HSE06": 1.293, "spread_as_percent_of_the_main_value": 24}, "the_compound's_usual_phase": "rutile (P4₂/mnm)", "the_film's_energy_over_that_phase's_crystal_meV_per_cation": {"r²SCAN+rVV10": 534.3, "r²SCAN": 476.3, "PBEsol": 428.3, "LDA": 482.5, "one-shot HSE06": 444.8}, "its_own_crystal's_part_of_that_meV_per_cation": {"r²SCAN+rVV10": 99.7, "r²SCAN": 108.8, "PBEsol": 98.0, "LDA": 91.3, "one-shot HSE06": 115.0}}, "r²SCAN+rVV10_stress": {"about": "The film's stress beyond its crystal's, as the mean of its two faces. It's positive where a face would shrink, and x is along the cell's first axis.", "surface_stress_N_per_m": {"xx": -2.68, "yy": -2.21, "xy": 0.0}}, "levels_eV": {"the_top's_vacuum_over_the_bottom's": {"r²SCAN+rVV10": 0.01, "r²SCAN": 0.01, "PBEsol": 0.01, "LDA": 0.01}, "about_the_edges": "Against the vacuum beside each face. The film's own edges are its last filled and first empty levels, wherever in the film they lie. The crystal's edges are those of the bulk, placed by the mean potential at the middle layers' cations, so they leave out surface states and confinement.", "the_film's_own_edges": {"r²SCAN+rVV10": {"top": {"ionisation_energy": 7.97, "electron_affinity": 5.55}, "bottom": {"ionisation_energy": 7.96, "electron_affinity": 5.55}, "gap": 2.41}, "one-shot HSE06": {"top": {"ionisation_energy": 8.87, "electron_affinity": 5.24}, "bottom": {"ionisation_energy": 8.86, "electron_affinity": 5.23}, "gap": 3.63}}, "the_crystal's_edges": {"r²SCAN+rVV10": {"top": {"ionisation_energy": 8.31, "electron_affinity": 5.52}, "bottom": {"ionisation_energy": 8.3, "electron_affinity": 5.52}, "gap": 2.78}, "one-shot HSE06": {"top": {"ionisation_energy": 9.15, "electron_affinity": 5.21}, "bottom": {"ionisation_energy": 9.14, "electron_affinity": 5.2}, "gap": 3.94}}}, "r²SCAN+rVV10_structure": {"about": "Coordinations are Hoppe's effective ones, with their weighted bond lengths. An anion's charge is Bader's, with its hydrogens'. A face's anions are those down to 1.2 Å under its outer layer of cations.", "space_group_within_0.05_A": "P2_1/c", "its_cut_leaves_two_like_faces": true, "the_crystal": {"coordination": 6.0, "bond_A": 1.89, "bader_charge_e": 2.59, "anions": ["8 O on 3 cations at 1.89 Å, -1.29 e"]}, "layers_of_cations_from_the_top": {"coordination": [5.4, 5.9, 5.9, 5.4], "bond_A": [1.869, 1.887, 1.887, 1.869], "bader_charge_e": [2.52, 2.59, 2.59, 2.52]}, "spacings_between_them_A": [3.323, 3.329, 3.323], "their_changes_from_the_crystal's_percent": [-0.7, -0.5, -0.7], "each_face's_anions_and_any_foreign_ones_inside": {"top": ["2 O on 2 cations at 1.81 Å, -1.20 e", "4 O on 3 cations at 1.89 Å, -1.27 e"], "bottom": ["2 O on 2 cations at 1.81 Å, -1.20 e", "4 O on 3 cations at 1.89 Å, -1.27 e"]}, "cell_A": [[4.773, 0.0, 0.0], [0.0, 6.847, 0.0], [0.0, 0.0, 26.3]], "fractional_positions": {"O": "0.5587 0.6787 0.7344; 0.9437 0.1786 0.7344; 0.4261 0.3144 0.7093; 0.0764 0.8144 0.7093; 0.5728 0.9977 0.6785; 0.9297 0.4977 0.6785; 0.4269 0.6347 0.6432; 0.0757 0.1348 0.6432; 0.5828 0.2864 0.6093; 0.9199 0.7864 0.6093; 0.4217 0.9269 0.5787; 0.0811 0.4269 0.5787; 0.5812 0.6062 0.5477; 0.9217 0.1062 0.5477; 0.4244 0.2446 0.5194; 0.0785 0.7446 0.5194; 0.5785 0.8953 0.4806; 0.9245 0.3953 0.4806; 0.4218 0.5336 0.4523; 0.0813 0.0337 0.4523; 0.9218 0.7129 0.4213; 0.5813 0.2129 0.4213; 0.0830 0.3535 0.3907; 0.4200 0.8534 0.3907; 0.5759 0.5051 0.3568; 0.9271 0.0051 0.3568; 0.4299 0.1422 0.3215; 0.0730 0.6422 0.3215; 0.5766 0.8255 0.2907; 0.9263 0.3255 0.2907; 0.4440 0.4613 0.2656; 0.0589 0.9612 0.2656", "Ge": "0.2732 0.5647 0.7038; 0.2293 0.0647 0.7038; 0.7461 0.7515 0.6754; 0.7563 0.2515 0.6754; 0.2555 0.1724 0.5819; 0.2472 0.6724 0.5818; 0.7516 0.8616 0.5447; 0.7514 0.3616 0.5447; 0.2516 0.7782 0.4553; 0.2515 0.2782 0.4553; 0.7473 0.9675 0.4181; 0.7557 0.4675 0.4181; 0.2463 0.8883 0.3245; 0.2565 0.3884 0.3245; 0.7295 0.5753 0.2962; 0.7734 0.0753 0.2962"}}, "run_times": ["a crystal's r²SCAN+rVV10 relaxation in VASP, with steps from PET-MAD, 2 runs (6 to 12 atoms): 347 to 884 s each on 16 vCPUs (AMD EPYC).", "a search of the faces with the learned potential PET-MAD, 3 runs (48 atoms): 96 to 249 s each on 16 vCPUs (AMD EPYC, Intel Xeon).", "a film's r²SCAN+rVV10 relaxation in VASP, with steps from PET-MAD (48 atoms): 706 s on 16 vCPUs (AMD EPYC).", "relaxations with the learned potential PET-MAD (48 atoms): 18 s on 8 vCPUs (AMD EPYC).", "a film's single points in VASP, in r²SCAN+rVV10, r²SCAN, PBEsol and the LDA, with Bader's charges by critic2 (48 atoms): 1,491 s on 16 vCPUs (AMD EPYC).", "a film's one-shot HSE06 single point in VASP, after one in r²SCAN+rVV10 (48 atoms): 1,148 s on 16 vCPUs (AMD EPYC).", "a crystal's single points in VASP, in r²SCAN+rVV10, r²SCAN, PBEsol and the LDA, with Bader's charges by critic2, 3 runs (6 to 12 atoms): 267 to 441 s each on 16 vCPUs (AMD EPYC).", "a crystal's one-shot HSE06 single point in VASP, after one in r²SCAN+rVV10, 3 runs (6 to 12 atoms): 287 to 1,395 s each on 16 vCPUs (AMD EPYC, Intel Xeon)."]}